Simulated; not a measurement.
{"series": "The hops that limit the travel of guests with a vacancy of C in rock-salt TiC", "what_changes": "the guest", "about": "These values are gathered from the members' own records, and the series may have further members that aren't given here. A pair of members is compared in the methods that have both. The methods disagree on it if two put it in opposite orders, each by more than any stated margin, and it's otherwise too close to tell if one is within that margin. Signs are counted likewise. A percentage is null where the mean size is within the margin. Agreement between methods doesn't show that they're right.", "quantities": [{"quantity": "the migration volume, in Å³", "methods_and_checks": ["Plane-wave PAW DFT, from supercells' stresses, with each method on its own lattice. This kind missed its check against measurements. The main methods missed five measured migration volumes, all small and four of them in metals, by 93% of their mean size on average, and one in its sign. PBEsol came within 15% on average of ten activation volumes of diffusion in Cu, Ag, Au and Al, but those are mostly the vacancy's formation. Five interstitials' anisotropies at rest in bcc metals came within 4% on average, though four were measured only as one range. No compound or saddle's anisotropy was checked. The k-mesh suits the barrier and the migration volume, in which its error mostly cancels, but is coarse for each state's own relaxation volume and dipole. "], "members": [{"member": "B on a site of C paired with a vacancy of C", "note": "The atom that moves most is C.", "PBEsol": 4.5, "r²SCAN": 4.4, "RPBE": 4.8}, {"member": "N on a site of C paired with a vacancy of C", "note": "The atom that moves most is N.", "PBEsol": 7.6, "r²SCAN": 8.3, "RPBE": 8.6}, {"member": "O on a site of C paired with a vacancy of C", "note": "The atom that moves most is C.", "PBEsol": 5.0, "r²SCAN": 5.1, "RPBE": 5.4}], "agreement": {"margin": 0.7, "all methods": {"on_each_member's_sign": {"agree": 3, "disagree": 0}, "on_each_pair's_order": {"agree": 2, "disagree": 0, "too_close_to_tell": 1}}, "r²SCAN against PBEsol": {"on_each_member's_sign": {"agree": 3, "disagree": 0}, "on_each_pair's_order": {"agree": 2, "disagree": 0, "too_close_to_tell": 1}, "mean_difference": 0.233, "mean_absolute_difference_as_percent_of_the_mean_size": 5.3, "mean_absolute_difference_in_changes_between_members_as_percent_of_their_mean_size": 25.8}, "RPBE against PBEsol": {"on_each_member's_sign": {"agree": 3, "disagree": 0}, "on_each_pair's_order": {"agree": 2, "disagree": 0, "too_close_to_tell": 1}, "mean_difference": 0.567, "mean_absolute_difference_as_percent_of_the_mean_size": 9.9, "mean_absolute_difference_in_changes_between_members_as_percent_of_their_mean_size": 22.6}}}]}